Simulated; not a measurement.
{"formula": "Cd2GeSiP4", "space_group": "I-4", "property": "point defect", "of": {"defect": "O on P's site"}, "method": {"name": "r²SCAN supercell at one k-point, searched from several starting structures in PBEsol, corrected for its size, and set against HSE06's band edges", "program": "VASP 6.6.1, with our DFT code for the band edges and the permittivity, and pydefect 0.10.1 for the correction", "known_error": "Twenty donors' levels were 0.15 eV from measured ones on average, but the seven deeper than 0.1 eV were 0.4 off and the worst 1.4; formation energies were 0.5 eV off for Schottky and Frenkel pairs, nearly all in halides, and a like calculation of neutral oxygen vacancies was 0.8 eV off."}, "notes": ["Charges from +1 to −1 were calculated, in a supercell of 48 atoms whose images lie 10.5 Å apart. There, at one mean-value k-point, away from Γ, VASP relaxed eleven defect structures with PBEsol, and then, with r²SCAN, the best at each charge that the defect held. A relaxation stops, often at its first step in the second functional, once it is predicted to gain under 4 meV more in the first or 8 meV in the second, and that gain is counted. One that runs out of steps may have up to 50 meV left. The size correction (after Kumagai and Oba) uses a static permittivity of 12.5 to 12.8 by axis.", "O₂ is taken as no richer than at 1000 K and 1 bar, and all else is at 0 K.", "The remaining notes are on the crystal's structure and ground state.", "The gap in r²SCAN is typically 20 to 30% too narrow, by our tests."], "caution": "Some of these results are doubtful; see the notes after them.", "values": {"host_band_gap_eV": 2.08, "stable_charges": [1, 0, -1], "transition_levels": [{"charges": "+1/0", "above_valence_band_eV": 0.82, "below_conduction_band_eV": 1.26}, {"charges": "0/-1", "above_valence_band_eV": 0.94, "below_conduction_band_eV": 1.14}], "formation_energy_with_fermi_level_at_valence_band_top_eV": {"+1": 1.54, "0": 2.36, "-1": 3.3}, "formation_energy_with_fermi_level_in_mid_gap_eV": 2.26, "growth_for_these_energies": {"favours_the_defect": "most", "chemical_potentials_from_elements_at_0_K_eV": {"O": -4.29, "P": -0.32}, "in_equilibrium_with": ["elemental Ge", "solid CdGeP₂ from the Materials Project", "solid Cd₃P₂ from the Materials Project", "solid SiO₂ from the Materials Project"]}, "unpaired_electrons": {"+1": 0, "0": 1, "-1": 0}, "capture_of_a_carrier": {"charge_before": 0, "captures": "electron", "zero_phonon_line_eV": 1.14, "relaxation_energy_eV": 0.49, "mean_phonon_energy_meV": 30, "huang_rhys_factor": 16.3, "classical_barrier_to_nonradiative_capture_eV": 0.21, "emission_peak_if_radiative_eV": 0.65, "emission_width_at_300_K_eV": 0.4}}, "structure": {"cell": {"a": 5.728, "c": 10.65}, "sites": [["Cd", "2a", 0, 0, 0], ["Cd", "2c", 0, 0.5, 0.25], ["Ge", "2b", 0, 0, 0.5], ["Si", "2d", 0, 0.5, 0.75], ["P", "8g", 0.2101, 0.2561, 0.628]], "relaxed_in": "r²SCAN", "starting_structure": "a calculated one from the Open Quantum Materials Database"}, "ground_state": {"method": "r²SCAN", "program": "our DFT code", "energy_above_hull_meV_per_atom": 0, "magnetic_order": "none"}, "notes_on_the_results": {"notes": ["Aligned by the mean electrostatic potential, HSE06's valence-band top lies 0.28 eV below r²SCAN's, and its conduction-band bottom 0.18 eV above r²SCAN's, whose gap is 1.63 eV with the supercell's settings. Unless it is said below, a deep level stays put while those edges move, so its depth changes by that edge's shift.", "At a charge of +1, it has 1 Si at 1.68 Å and 1 Ge at 1.93 Å, where P had 1 Si at 2.26 Å, 1 Ge at 2.34 Å and 2 Cd at 2.57 Å (of which 2 Cd are now 3.19 to 3.41 Å away), and lies 0.6 Å off the site. At a charge of 0, with one unpaired electron and 44% of the atoms' spin on one Ge, it has 1 Si at 1.65 Å and 2 Cd at 2.36 to 2.43 Å, where P had 1 Si at 2.26 Å, 1 Ge at 2.34 Å and 2 Cd at 2.57 Å (of which 1 Ge is now 2.91 Å away), and lies 0.6 Å off the site. At a charge of −1, it has 1 Si at 1.63 Å and 2 Cd at 2.32 to 2.35 Å, where P had 1 Si at 2.26 Å, 1 Ge at 2.34 Å and 2 Cd at 2.57 Å (of which 1 Ge is now 2.95 Å away), and lies 0.8 Å off the site.", "At a charge of 0 the defect can capture an electron from the conduction-band bottom, which frees 1.14 eV. The atoms then move, by 3.5 amu^½ Å in mass-weighted distance, and give 0.49 eV to phonons, so the emission peaks at 0.65 eV. Of that relaxation, 0.05 eV is the correction for the cell's size, mostly for the ions' polarisation beyond it. The motion and its forces are only those within the cell. By the forces that set off that motion, the phonons' mean energy is 30 meV, and so the Huang–Rhys factor is 16. That makes the band 0.29 eV wide at half its height in the cold, and 0.40 eV at 300 K. The two states' parabolas cross 0.21 eV up, which is the classical barrier to capture without light. Any error in HSE06's gap passes into these energies. Stiff modes rule the phonons' mean energy, so the Huang–Rhys factor is a lower bound. In our tests in GaN, this method's emission peaks were 0.15 to 0.9 eV too low.", "The charge 0 is stable by only 0.06 eV, which is within this method's error, so it may not be stable at all. Only the nearest neighbours are listed, so longer bonds may be left out."]}, "run_times": {"this_property": ["Our DFT code, r²SCAN single point (8 atoms, 4×4×4 k-mesh): 10 s on 4 vCPUs (AMD EPYC).", "Our DFT code, HSE06 single point with band energies (8 atoms, 4×4×4 k-mesh, bands at 1 k-point): 28 s on 16 vCPUs (AMD EPYC).", "Our DFT code, r²SCAN single point with band energies (8 atoms, 5×5×5 k-mesh, bands at 4 k-points): 7 s on 4 vCPUs (AMD EPYC).", "Our DFT code, r²SCAN DFPT Γ-point phonons, permittivity and Born charges with their ground state (8 atoms, 5×5×5 k-mesh, further k-points of its own for the field's response): 30 s on 16 vCPUs (AMD EPYC).", "pydefect, finite-size charge corrections, 12 runs: 2 to 3 s each on 4 vCPUs (Intel Xeon), summing to 26 s.", "Its runs, timed or not, include those on the perfect crystal, and any on an element, but not those behind its hull of competing phases."]}}